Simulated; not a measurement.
{"formula": "HfTiAuIn", "space_group": "P4mm", "property": "relaxed structure and formation energy", "method": {"name": "r²SCAN", "program": "our DFT code", "known_error": "On alloys and other crystals with few anions or none in our tests, it missed measured formation enthalpies by 0.05 eV per atom and volumes by 1.5% on average. Its competing phases and elements may have used any of our builds. Put on one zero, their energies agreed within 0.13 meV per atom in nine of ten, but about one magnetic run in fifty ended in another state."}, "notes": ["A learned potential took the relaxation's first steps, and DFT finished it. No distortion of lower symmetry was looked for, except any that an order of spins or orbitals brings, so the crystal may be unstable against one.", "The values with spin–orbit coupling rest on a further run, with no atom moved and the spins started along c. All the others leave it out. In our tests on six compounds, our DFT code and VASP differed by 0.01 eV per atom on average in the coupling's effect on the formation energy.", "The hull is built from a list of measured and predicted phases of these elements, in the same method. Most of those were relaxed by a learned potential and then loosely by DFT, which in a few left the potential's cell as it was.", "In our tests the cohesive energies of 22 transition metals missed by 0.4 eV per atom on average, and a compound carries its elements' errors in proportion.", "The states at the Fermi level are averaged over about 0.1 eV.", "Our list of phases has no other structure of this formula, so none was compared.", "r²SCAN can give a metal moments that are too large, or that the real one lacks, and can choose the wrong order."], "caution": "Some of these results are doubtful; see the notes after them.", "structure": {"cell": {"a": 3.037, "c": 8.303}, "sites": [["Hf", "1a", 0, 0, 0], ["Ti", "1a", 0, 0, 0.4687], ["Au", "1b", 0.5, 0.5, 0.2442], ["In", "1b", 0.5, 0.5, 0.7258]], "relaxed_in": "r²SCAN", "before_relaxation": {"source": "a calculated one from the Alexandria database", "space_group": "P4mm", "cell": {"a": 3.05, "c": 8.294}, "sites": [["Hf", "1a", 0, 0, 0], ["Ti", "1a", 0, 0, 0.4718], ["Au", "1b", 0.5, 0.5, 0.2469], ["In", "1b", 0.5, 0.5, 0.7246]]}}, "values": {"formation_energy_eV_per_atom": -0.347, "energy_above_hull_meV_per_atom": 84, "cohesive_energy_eV_per_atom": 4.56, "band_gap_eV": 0.0, "states_at_fermi_level_per_eV_per_atom": 0.71, "unenhanced_sommerfeld_coefficient_mJ_per_K2_per_mol_of_atoms": 1.67, "density_g_per_cm3": 11.67, "volume_Å3_per_atom": 19.14, "magnetic_order": "ferromagnetic", "kind_of_order_is_decided_in_this_method": false, "net_moment_μB_per_formula_unit": 0.91, "formation_energy_with_spin_orbit_eV_per_atom": -0.367, "band_gap_with_spin_orbit_eV": 0.0, "states_at_fermi_level_with_spin_orbit_per_eV_per_atom": 0.71, "dimensions_of_bonding": 3, "is_polar": true, "nearest_neighbours_Å": {"Ti–Au": 2.84, "Hf–Au": 2.95, "Ti–In": 3.03}, "neighbours": {"Hf": "4 Au at 2.95 Å, 4 Hf at 3.04 Å and 4 In at 3.13 Å [cuboctahedron]", "Ti": "4 Au at 2.84 Å, 4 In at 3.03 Å and 4 Ti at 3.04 Å [cuboctahedron]", "Au": "4 Ti at 2.84 Å, 4 Hf at 2.95 Å and 4 Au at 3.04 Å [cuboctahedron]", "In": "4 Ti at 3.03 Å, 4 In at 3.04 Å and 4 Hf at 3.13 Å [cuboctahedron]"}, "shortest_distances_of_other_pairs_Å": {"Hf–Ti": 3.89, "Au–In": 4.0}, "lowest_mixture_of_other_formulas": [{"formula": "HfAuIn", "space_group": "F-43m", "share_of_atoms": 0.45, "formation_energy_eV_per_atom": -0.514, "structure_is_by_analogy": true}, {"formula": "Ti3Au", "space_group": "Pm-3n", "share_of_atoms": 0.2, "formation_energy_eV_per_atom": -0.387, "structure_is_from": "the Materials Project"}, {"formula": "TiIn", "space_group": "P4/mmm", "share_of_atoms": 0.2, "formation_energy_eV_per_atom": -0.263, "structure_is_from": "the Materials Project"}, {"formula": "Hf2Au", "space_group": "I4/mmm", "share_of_atoms": 0.15, "formation_energy_eV_per_atom": -0.461, "structure_is_from": "the Materials Project"}], "energy_above_that_mixture_meV_per_atom": 84}, "notes_on_the_results": {"notes": ["The formation energy is relative to hcp Hf, ω-Ti (lower in r²SCAN than its usual form), fcc Au and tetragonal In.", "The magnetic order is undecided, since the lowest states are too close to rank with confidence."]}, "run_times": {"relaxation_and_ground_state": ["The learned potential PET-MAD, first guess at the structure, which DFT may not use (4 atoms): 10 s on 4 vCPUs (Intel Xeon).", "Our DFT code, r²SCAN single point, 10 runs: from 9 s (4 atoms, 384 k-points, light settings) to 80 s (8 atoms, 256 k-points, spin-polarised, light settings) on 4 vCPUs, summing to 4.3 min.", "Our DFT code, r²SCAN single point, 4 runs (spin-polarised): from 35 s (8 atoms, 1,536 k-points) to 88 s (16 atoms, 96 k-points, light settings) on 16 vCPUs, summing to 4.5 min.", "Our DFT code, r²SCAN relaxation (4 atoms, 486 k-points, spin-polarised, 5 steps): 23 s on 4 vCPUs (AMD EPYC).", "Our DFT code, r²SCAN relaxation, 5 runs (spin-polarised): from 29 s (4 atoms, 2,704 k-points, 6 steps) to 8.6 min (16 atoms, 768 k-points, 5 steps) on 16 vCPUs, summing to 13 min.", "Our DFT code, r²SCAN single point with band energies (4 atoms, 3,072 k-points, bands at 270 k-points, spin-polarised): 22 s on 16 vCPUs (AMD EPYC).", "Our DFT code, r²SCAN single point with density of states (4 atoms, 2,000 k-points, spin-polarised): 46 s on 16 vCPUs (Intel Xeon).", "Our DFT code, r²SCAN+SOC single point with density of states (4 atoms, 2,000 k-points): 1.9 min on 16 vCPUs (Intel Xeon).", "Together these used 5.7 vCPU-hours."]}}